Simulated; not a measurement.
{"formula": "Y3CoNi2", "space_group": "Pnma", "property": "altermagnetism and spin splitting", "method": {"name": "r²SCAN", "program": "dft", "known_error": "Its classing of a given order agreed with a second analysis for all 137 antiferromagnets in our tests, so it is as sure as the calculated order and structure."}, "notes": ["The remaining notes are on the crystal's structure and ground state.", "r²SCAN puts the magnetic metals Cr, Fe and Co too low in energy beside many of their compounds, so one that has been made can seem unstable, most of all where that element is among its competing phases.", "r²SCAN can give a metal moments that are too large, or that the real one lacks, and can choose the wrong order."], "structure": {"cell": {"a": 11.222, "b": 3.812, "c": 11.576}, "sites": [["Y", "4c", 0.0606, 0.25, 0.1215], ["Y", "4c", 0.2076, 0.25, 0.8061], ["Y", "4c", 0.3777, 0.25, 0.0554], ["Co", "4c", 0.1193, 0.25, 0.366], ["Ni", "4c", 0.307, 0.25, 0.4856], ["Ni", "4c", 0.4763, 0.25, 0.8107]], "relaxed_in": "r²SCAN", "starting_structure": "a calculated one from the Alexandria database"}, "values": {"is_altermagnet": false, "largest_spin_moment_within_a_sphere_μB": 1.21, "best_other_order_less_best_altermagnet_meV_per_magnetic_atom": -12}, "ground_state": {"method": "r²SCAN", "program": "dft", "energy_above_hull_meV_per_atom": 65, "magnetic_order": "antiferromagnetic"}, "notes_on_the_results": {"notes": ["In the calculated order, spins are parallel out to 3.81 Å, and opposed in all of the Co–Co pairs at 4.52 Å and in none at 6.22 Å. The real crystal's pattern can be another.", "It isn't an altermagnet, since an inversion takes one spin's atoms to the other's, which makes the two spins' bands the same at every k-point. Of the orders that were searched, the best altermagnet lies 12 meV per Co higher. That compares the best order of each sort on the structure and k-points of the search's rougher runs, and so leaves out what each gains by relaxing."]}}